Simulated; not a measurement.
{"formula": "LaAu", "space_group": "Pnma", "property": "relaxed structure and ground state", "method": {"name": "PBE+D3", "program": "dft", "in_general": "The crystal is relaxed with density functional theory in a plane-wave PAW code, using PBE+D3, with spin. That is PBE, a GGA functional, with the D3(BJ) correction for dispersion forces. DFT starts from a learned potential's guess (PET-MAD or PET-OMat) where that lies near the starting structure, and from the starting structure too where the guess goes far. A few collinear magnetic orders are tried wherever a moment survives, and the relaxation keeps the starting symmetry unless such an order lowers it. All this is at 0 K, for perfectly ordered crystals, without zero-point energy, spin–orbit coupling or a Hubbard U."}, "values": {"volume_Å3_per_atom": 26.77, "density_g_per_cm3": 10.42, "formation_energy_eV_per_atom": -0.776, "band_gap_eV": 0.0, "magnetic_order": "none"}, "structure": {"cell": {"a": 7.473, "b": 4.833, "c": 5.928}, "sites": [["La", "4c", 0.1842, 0.25, 0.1448], ["Au", "4c", 0.0414, 0.25, 0.6516]], "relaxed_in": "PBE+D3", "starting_structure": "a calculated one from the Materials Project", "before_relaxation": {"space_group": "Pnma", "cell": {"a": 7.651, "b": 4.894, "c": 5.885}, "sites": [["La", "4c", 0.1878, 0.25, 0.147], ["Au", "4c", 0.0399, 0.25, 0.6513]]}}, "notes_on_the_results": {"notes": ["Relaxed LaAu: space group Pnma, 8 atoms in the primitive cell, 26.77 Å³ per atom, 10.42 g/cm³", "Neighbours: La has 7 Au at 3.11 to 3.20 Å and 8 La (2 at 3.94, 4 at 3.95 and 2 at 4.05 Å). Au has 2 Au at 3.07 Å and 7 La at 3.11 to 3.20 Å.", "Formation energy: −0.776 eV per atom, from double hcp La (space group P6_3/mmc) and fcc Au (space group Fm-3m).", "Magnetism: no moments. No lower state came from starting with parallel or opposed spins.", "Band gap (PBE+D3): none, so it is a metal. The density of states at the Fermi level, averaged over about 0.1 eV, is 0.83 per eV per atom."]}, "run_times": {"this_calculation": ["PBE+D3 single point, 10 runs (8 atoms): from 10 s (144 k-points, spin-polarised, light settings) to 38 s (420 k-points) on 4 vCPUs, summing to 3.1 min.", "PBE+D3 single point, 2 runs (16 atoms, 105 k-points, spin-polarised, light settings): 19 to 21 s each on 16 vCPUs (Intel Xeon).", "PBE+D3 relaxation (8 atoms, 180 k-points, 6 steps): 52 s on 4 vCPUs (Intel Xeon).", "PBE+D3 single point with band energies (8 atoms, 200 k-points, bands at 180 k-points): 36 s on 4 vCPUs (Intel Xeon).", "s-dftd3, D3 dispersion energies at several volumes (8 atoms): 1 s on 4 vCPUs (Intel Xeon).", "Together these used 29 vCPU-minutes."]}}